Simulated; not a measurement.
{"formula": "SrF2", "space_group": "Fm-3m", "property": "the electronic and static permittivities, Born charges and optical vibrations at Γ", "method": {"name": "the dielectric response, starting from the crystal as relaxed in PBE", "program": "our DFT code", "run_in": "PBE", "as_run": ["Our DFT code calculated the response to a field and the vibrations at Γ by perturbation theory in PBE, for the relaxed crystal."], "by_quantity": ["birefringence: PBE, of the electrons alone, at long wavelengths; in size", "refractive index: PBE, of the electrons alone, at long wavelengths"], "in_general": "Perturbation theory gives the electronic permittivity and, except in most magnets, the Born charges. Where it can't take the ground state's functional, another stands in. Harmonic vibrations give the ions' part. Against measurements, r²SCAN's electronic permittivity was typically 5% off (HSE06's 2%), at worst 31% high or 66% low, and the top frequency 3%. Across 120 crystals, r²SCAN's static permittivity was typically 4% off below 20, and 21% above. Our DFT code gives the electrons' response and force constants. A repeat uses VASP. Our own scripts take slopes where runs give only forces or Berry phases, impose symmetry and sum rules, find the modes, and apply Gonze and Lee's formulas."}, "notes": ["Our DFT code calculated the response to a field and the vibrations at Γ by perturbation theory in PBE, for the relaxed crystal."], "values": {"electronic_permittivity": 2.22, "static_permittivity": 7.8, "refractive_index": 1.491, "birefringence": 0, "lowest_optical_vibration_at_Γ_in_cm⁻¹": 195, "highest_vibration_at_Γ_without_the_longitudinal_shift_in_cm⁻¹": 270, "highest_vibration_at_Γ_with_the_longitudinal_shift_in_cm⁻¹": 366}, "structure": {"cell": {"a": 5.857}, "sites": [["Sr", "4a", 0, 0, 0], ["F", "8c", 0.25, 0.25, 0.25]], "relaxed_in": "PBE", "starting_structure": "a measured one from the Crystallography Open Database"}, "notes_on_the_results": {"notes": ["Electronic permittivity ε∞, with the ions held: 2.22. Well below the gap and above the vibrations, the mean gives a refractive index of 1.491.", "Born charges in e, as means over directions: Sr +2.41, F −1.20.", "Static permittivity, with the ions free and the cell held: 7.84. The ions' part comes from the vibration at 195 cm⁻¹, whose kinetic energy is 70% F and 30% Sr.", "Optical vibrations at Γ, without the longitudinal shift, in cm⁻¹: 195* (×3), 270 (×3). Those marked * are infrared-active. The lowest one's kinetic energy is 70% F and 30% Sr, and the highest one's 100% F. With the field that a long polar wave brings, the highest frequency in any direction is 366 cm⁻¹, and that vibration's kinetic energy is 70% F and 30% Sr."]}, "run_times": {"this_calculation": ["Our DFT code, PBE DFPT Γ-point phonons, permittivity and Born charges with their ground state (3 atoms, 6×6×6 k-mesh): 11 s on 4 vCPUs (Intel Xeon)."]}}